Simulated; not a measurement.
{"formula": "Ag2In2TeS3", "space_group": "C2", "property": "spontaneous polarisation and its reversal", "method": {"name": "r²SCAN+rVV10, with a search for a non-polar structure from which the Berry phase could be followed, at 0 K", "program": "The DFT code, with our own scripts for that search", "known_error": "The error of these figures isn't known, since our tests against measurement counted no such run."}, "notes": ["Of six far references that were found, DFT was given only the two that a learned potential, PET-OMat, chose after relaxing each itself. No value here is the potential's.", "References were sought only in the crystal's primitive cell. An antipolar order that needs a larger cell wasn't tried, and could lie far lower, even below the crystal.", "The search can miss a real ferroelectric, as in our tests it did NaNO₂, which reverses by turning its groups.", "The values leave out spin–orbit coupling.", "The remaining notes are on the crystal's structure and ground state.", "r²SCAN+rVV10 puts Cu's and Ag's filled d levels too high, so such a compound's gap is typically 0.6 to 1.1 eV too narrow, and can close."], "caution": "Some of these results are doubtful; see the notes after them.", "structure": {"cell": {"a": 13.012, "b": 5.93, "c": 6.091, "beta": 116.75}, "sites": [["Ag", "4c", 0.1423, 0, 0.8636], ["In", "4c", 0.1276, 0.4635, 0.3885], ["Te", "2a", 0, 0.7439, 0], ["S", "2b", 0, 0.2295, 0.5], ["S", "4c", 0.2488, 0.2185, 0.2667]], "relaxed_in": "r²SCAN+rVV10", "starting_structure": "a calculated one, made by putting other elements into a structure from the Materials Project or the Crystallography Open Database and relaxing it with the learned potential PET-OMat"}, "values": {"spontaneous_polarisation_μC_per_cm2": null, "switching_barrier_upper_bound_meV_per_atom": null, "polar_well_depth_upper_bound_meV_per_atom": null, "ideal_switching_field_upper_bound_MV_per_cm": null}, "ground_state": {"method": "r²SCAN+rVV10", "program": "dft", "energy_above_hull_meV_per_atom": 43, "magnetic_order": "none"}, "notes_on_the_results": {"notes": ["This run failed a check, so its figures are only in these notes, as calculated, and aren't given as values. The non-polar structure that was found is so distant that, without a firm path to it, it says little of the polar well.", "No polarisation or barrier is given. The reference is a non-polar structure halfway to the reversed crystal, but it has no gap, or one under 0.15 eV, in r²SCAN+rVV10 (whose gaps are usually too narrow). Each atom is taken straight to a nearby place of its kind in the reversed copy, so routes on which a group turns far, and most on which layers slide, aren't tried.", "Relaxed with its symmetry held, the reference has space group P-1, and came out 260 meV per atom above the crystal.", "With its own axes and origin, it has a = 5.526 Å, b = 6.055 Å, c = 6.74 Å, alpha = 63.44°, beta = 77.67° and gamma = 62.97°, with Ag at 2i (0.4726, 0.2773, 0.8538), In at 2i (0.1034, 0.2638, 0.4614), Te at 1a (0, 0, 0), S at 1c (0, 0.5, 0) and S at 2i (0.371, 0.7856, 0.5159).", "The search found only far references, which take a large shear, or a shift of over 1.2 Å for some atom or 0.56 Å as a root mean square. A real crystal may well not switch by so long a route."]}, "run_times": {"this_property": ["The learned potential PET-OMat, screening of polarisation-switching paths (8 atoms, 6 paths): 20 s on 4 vCPUs (AMD EPYC).", "r²SCAN+rVV10 relaxation, 6 runs (8 atoms): from 13 s (480 k-points, 4 steps) to 59 s (100 k-points, 23 steps) on 16 vCPUs, summing to 3.6 min.", "r²SCAN+rVV10 single point (8 atoms, 504 k-points): 21 s on 16 vCPUs (Intel Xeon).", "r²SCAN+rVV10 single point (8 atoms, 480 k-points): 34 s on 4 vCPUs (Intel Xeon).", "Together these used 66 vCPU-minutes."]}}